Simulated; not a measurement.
{"formula": "Y6Fe", "space_group": "Pnma", "property": "relaxed structure and formation energy", "method": {"name": "r²SCAN", "program": "dft", "known_error": "On magnetic metals in our tests, it missed measured formation enthalpies by 0.08 eV per atom and volumes by 2% on average. Its competing phases and elements may have used any of our builds. Put on one zero, their energies agreed within 0.13 meV per atom in nine of ten, but about one magnetic run in fifty ended in another state."}, "notes": ["A learned potential took the relaxation's first steps, and DFT finished it. No distortion of lower symmetry was looked for, except any that an order of spins or orbitals brings, so the crystal may be unstable against one.", "The hull is built from a list of measured and predicted phases of these elements, in the same method. Most of those were relaxed by a learned potential and then loosely by DFT, which in a few left the potential's cell as it was.", "In our tests the cohesive energies of 22 transition metals missed by 0.4 eV per atom on average, and a compound carries its elements' errors in proportion.", "The states at the Fermi level are averaged over about 0.1 eV.", "A label such as Y1 counts that element's sites, in the structure's order.", "The formation energy is relative to hcp Y (ferromagnetic in r²SCAN, unlike the real metal; the moments lower that metal by about 40 meV per Y atom) and ferromagnetic bcc Fe.", "Our list of phases has no other structure of this formula, so none was compared.", "r²SCAN puts the magnetic metals Cr, Fe and Co too low in energy beside many of their compounds, so one that has been made can seem unstable, most of all where that element is among its competing phases. In our tests, the formation energies of CoSb, Co₂P, Zr₂Co, HfCo₂, FeGe, FeSi and Cr₃Si lay about 0.1 to 0.2 eV per atom above measured ones, but those of Pt's alloys with Cr or Fe (CrPt₃, FePt, FePt₃ and Fe₃Pt) lay about as far below.", "r²SCAN can give a metal moments that are too large, or that the real one lacks, and can choose the wrong order."], "caution": "Some of these results are doubtful; see the notes after them.", "structure": {"cell": {"a": 12.103, "b": 11.077, "c": 6.386}, "sites": [["Y", "4c", 0.0041, 0.25, 0.2362], ["Y", "4c", 0.2522, 0.25, 0.9245], ["Y", "8d", 0.0009, 0.5766, 0.2527], ["Y", "8d", 0.2456, 0.5793, 0.9112], ["Fe", "4c", 0.1255, 0.25, 0.5823]], "relaxed_in": "r²SCAN", "before_relaxation": {"source": "a calculated one from the Alexandria database", "space_group": "Pnma", "cell": {"a": 12.031, "b": 11.024, "c": 6.355}, "sites": [["Y", "4c", 0.0027, 0.25, 0.2402], ["Y", "4c", 0.2508, 0.25, 0.9232], ["Y", "8d", 0.0014, 0.5772, 0.2535], ["Y", "8d", 0.2469, 0.5799, 0.9148], ["Fe", "4c", 0.1245, 0.25, 0.5826]]}}, "values": {"formation_energy_eV_per_atom": 0.116, "energy_above_hull_meV_per_atom": 119, "cohesive_energy_eV_per_atom": 4.08, "band_gap_eV": 0.0, "states_at_fermi_level_per_eV_per_atom": 0.77, "unenhanced_sommerfeld_coefficient_mJ_per_K2_per_mol_of_atoms": 1.82, "density_g_per_cm3": 4.57, "volume_Å3_per_atom": 30.58, "magnetic_order": "antiferromagnetic", "kind_of_order_is_decided_in_this_method": true, "net_moment_μB_per_formula_unit": 0.0, "dimensions_of_bonding": 3, "is_polar": false, "nearest_neighbours_Å": {"Y–Fe": 2.65}, "neighbours": {"Y1": "1 Fe at 2.65 Å and 12 Y at 3.60 to 3.79 Å", "Y2": "1 Fe at 2.67 Å and 12 Y at 3.60 to 3.79 Å", "Y3": "1 Fe at 2.67 Å and 12 Y at 3.59 to 3.84 Å", "Y4": "1 Fe at 2.68 Å and 12 Y at 3.60 to 3.78 Å", "Fe": "6 Y (1 at 2.65, 3 at 2.67 and 2 at 2.68 Å) [octahedron]"}, "lowest_mixture_of_other_formulas": [{"formula": "Y", "share_of_atoms": 0.82}, {"formula": "Y6Fe23", "space_group": "Fm-3m", "share_of_atoms": 0.18, "formation_energy_eV_per_atom": -0.017, "structure_is_from": "the Materials Project"}], "energy_above_that_mixture_meV_per_atom": 119}, "notes_on_the_results": {"notes": ["In its magnetic order, a distortion strains the crystal by up to 0.4% and shifts atoms by up to 0.02 Å, which is averaged out in the structure that is given."]}, "run_times": {"relaxation_and_ground_state": ["The learned potential PET-OMat, first guess at the structure, which DFT may not use (28 atoms): 11 s on 4 vCPUs (AMD EPYC).", "r²SCAN single point (28 atoms, 12 k-points, spin-polarised): 3.1 min on 4 vCPUs (Intel Xeon).", "r²SCAN single point, 27 runs: from 30 s (28 atoms, 54 k-points, light settings) to 7.1 min (56 atoms, 36 k-points, spin-polarised, light settings) on 16 vCPUs, summing to 82 min.", "r²SCAN relaxation, 3 runs (spin-polarised): from 3.0 min (28 atoms, 54 k-points, 5 steps) to 15 min (56 atoms, 24 k-points, 6 steps) on 16 vCPUs (Intel Xeon), summing to 32 min.", "r²SCAN single point with band energies (56 atoms, 48 k-points, bands at 73 k-points, spin-polarised): 15 min on 16 vCPUs (Intel Xeon).", "Together these used 35 vCPU-hours."]}}